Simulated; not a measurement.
{"formula": "MgSbS2Cl", "space_group": "C2/m", "property": "effective masses", "method": {"name": "r²SCAN+rVV10 without spin–orbit coupling or phonons, as the bare bands' conductivity masses, averaged over each edge's carriers at 300 K", "program": "The DFT code and BoltzTraP2 26.3.1", "known_error": "In our tests against HSE06 with spin–orbit coupling, r²SCAN's mean masses were 8% off for the electrons of 12 semiconductors and 13% off for the holes of nine, which were mostly too light."}, "notes": ["The layers lie in the bc plane.", "By the lengths of its bonds it only just counts as layered, so the mass within its layers needn't be that of separate sheets.", "A carrier's mass is the harmonic mean over directions.", "The distance to the next band is the least at one k-point, among the states within 0.1 eV of the edge.", "Spin–orbit coupling on its heavy atoms can change the masses markedly.", "Coordinates of k are in the reciprocal axes of the conventional cell.", "The remaining notes are on the crystal's structure and ground state.", "The gap in r²SCAN+rVV10 is typically 20 to 30% too narrow, by our tests."], "caution": "The crystal's structure or ground state is in some doubt; see the notes after the results.", "values": {"electron_mass_mₑ": 0.48, "electron_masses_by_direction_mₑ": {"along b": 0.2, "at 18° from c": 0.95, "at 18° from the normal to the bc plane": 4.7}, "electron_mass_within_layers_mₑ": 0.33, "electron_density_of_states_mass_mₑ": 0.9, "effective_density_of_conduction_states_at_300_K_per_cm3": 2.2e+19, "conduction_bottom_at": "zone-boundary point k = (1, 0, 0)", "distance_to_the_next_conduction_band_eV": 0.46, "hole_mass_mₑ": 2.0, "hole_masses_by_direction_mₑ": {"along c": 1.6, "along b": 1.7, "along a": 3.4}, "hole_mass_within_layers_mₑ": 1.6, "hole_density_of_states_mass_mₑ": 2.1, "effective_density_of_valence_states_at_300_K_per_cm3": 7.5e+19, "valence_top_at": "zone-boundary point k = (0, 0, 0.5)", "distance_to_the_next_valence_band_eV": 0.15}, "structure": {"cell": {"a": 12.424, "b": 3.771, "c": 9.511, "beta": 89.71}, "sites": [["Mg", "2a", 0, 0, 0], ["Mg", "2c", 0, 0, 0.5], ["Sb", "4i", 0.2878, 0, 0.1959], ["S", "4i", 0.0756, 0, 0.7536], ["S", "4i", 0.3607, 0, 0.952], ["Cl", "4i", 0.3746, 0, 0.565]], "relaxed_in": "r²SCAN+rVV10", "starting_structure": "a calculated one, made by putting other elements into a structure from the Materials Project or the Crystallography Open Database and relaxing it with the learned potential PET-OMat"}, "ground_state": {"method": "r²SCAN+rVV10", "program": "dft", "energy_above_hull_meV_per_atom": 7, "magnetic_order": "none"}, "notes_on_the_results": {"notes": ["The remaining notes are on the crystal's structure and ground state.", "The crystal lies 7 meV per atom above another structure of this formula, one built by analogy with a form of CdSbS₂Cl, in space group Pnma."]}, "run_times": {"this_property": ["r²SCAN+rVV10 single point with band energies, 5 runs (10 atoms, 40 k-points): from 5 s (bands at 85 k-points) to 9 s (bands at 320 k-points) on 16 vCPUs, summing to 34 s.", "BoltzTraP2, band interpolation and Boltzmann transport (10 atoms, 4 bands, 586 irreducible k-points): 7 s on 4 vCPUs (Intel Xeon).", "Together these used 9.5 vCPU-minutes."]}}